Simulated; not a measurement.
{"material": "amorphous Ti₀.₉Hf₀.₁O₂ on monolayer MoS₂", "family": "amorphous insulators on monolayer channels", "design": {"channel": "MoS2", "host": "Ti", "guest": "Hf", "share": 0.1, "nitrogen": 0}, "what": "one cell of amorphous Ti₀.₉Hf₀.₁O₂", "formula": "Hf3Ti31O68", "method": "Quenched from the melt with the learned potential PET-MAD, which also gave the vibrations, and relaxed with its cell in r²SCAN (our DFT code). The gap with vibrations is from one snapshot, so its difference from the gap at rest is noisy. A gap is at Γ. It passes over one filled level for every 20 anions, and up to as many empty ones that are spread over fewer than ten atoms. Our DFT code is version 0.2.0, and VASP is version 6.6.1, in our patched build r10. PET-MAD gives forces in two ways, as the gradient of its energy and by a quicker direct prediction, which needn't agree with it. This cell was quenched with the gradient, and the glasses in the method's own check against measurements with the direct forces. The optical permittivity is from r²SCAN in VASP.", "check_against_measurements": {"summary": "This method failed its check, against 20 barriers for holes by photoemission on MoS₂ and WS₂ of one or more layers. A change of insulator was 1.31 eV off (root mean square), where 0.5 was allowed and predicting no change gives 1.28. The values were 1.0 eV off, and the worst, one each of TiO₂ and ZnO, 2.5 eV. Three changes of channel on silica were 0.95 eV off, against 0.57. Six conduction edges by internal photoemission were from 0.4 eV too low to 1.4 eV too high. These figures are from before hydrogen was tethered to the anions in the melt. The channel's gap, which the barrier for electrons subtracts, is unchecked, as are the density, the permittivity and the bonds.", "properties": {}}, "caveats": ["By our own rule, a cell is partly crystallised if its cations' strongest Bragg peak is over half a perfect crystal's. Glassy ones have 0.15 to 0.4 of it, and some lie between.", "The hybrid's gaps of these glasses can miss those of real films by about 2 eV either way. Silica's is 9.9 eV against a measured 8.9 (Afanas'ev and Stesmans, 2000)."], "quench_ps": 13.8, "partly_crystallised": false, "density_g_cm3": 3.938, "optical_permittivity_zz": 4.768, "gap_ev": {"r2scan": 3.219, "hse06": 4.421, "dielectric_dependent_pbe0": 4.8, "dielectric_dependent_pbe0_with_vibrations": 4.316}, "cations": {"Hf": {"anions_around": 7.0, "median_bond_angstrom": 2.125}, "Ti": {"anions_around": 5.581, "median_bond_angstrom": 1.934}}, "largest_force_left_ev_angstrom": 0.057, "structure_from_learned_potential": {"lattice_angstrom": [[11.035, 0.0, 0.0], [0.0, 11.035, 0.0], [0.0, 0.0, 11.035]], "sites_fractional": [["Hf", 0.1315, 0.8127, 0.2004], ["O", 0.093, 0.678, 0.7638], ["Ti", 0.817, 0.764, 0.4966], ["O", 0.2052, 0.0958, 0.8461], ["Ti", 0.1093, 0.3224, 0.6003], ["O", 0.9675, 0.4312, 0.3406], ["O", 0.4398, 0.1706, 0.876], ["Ti", 0.8335, 0.7578, 0.0527], ["O", 0.5024, 0.4761, 0.5395], ["O", 0.8043, 0.9811, 0.1816], ["O", 0.8508, 0.2946, 0.8743], ["Ti", 0.1129, 0.7988, 0.61], ["O", 0.804, 0.0857, 0.7352], ["O", 0.1762, 0.3022, 0.2179], ["O", 0.8002, 0.755, 0.8891], ["Ti", 0.8733, 0.4373, 0.998], ["Ti", 0.4007, 0.7447, 0.3783], ["Ti", 0.6965, 0.8367, 0.7906], ["Hf", 0.3902, 0.9577, 0.1688], ["Ti", 0.09, 0.9955, 0.9122], ["O", 0.3851, 0.1444, 0.1466], ["O", 0.1577, 0.3973, 0.7506], ["O", 0.3678, 0.048, 0.3608], ["O", 0.0325, 0.1534, 0.6665], ["O", 0.5375, 0.926, 0.7958], ["O", 0.9496, 0.0628, 0.9545], ["O", 0.8706, 0.5235, 0.8356], ["O", 0.7978, 0.8513, 0.3653], ["O", 0.1484, 0.6652, 0.5252], ["Ti", 0.5407, 0.3107, 0.9172], ["O", 0.0845, 0.921, 0.7654], ["Ti", 0.5326, 0.0269, 0.9389], ["Ti", 0.1707, 0.0692, 0.6783], ["Ti", 0.0686, 0.5683, 0.4102], ["O", 0.6759, 0.3804, 0.4305], ["O", 0.3955, 0.9515, 0.9869], ["O", 0.4193, 0.5918, 0.3185], ["Ti", 0.4524, 0.8349, 0.6757], ["Ti", 0.047, 0.2725, 0.3277], ["O", 0.1521, 0.8574, 0.9884], ["Ti", 0.2974, 0.2689, 0.8264], ["O", 0.9622, 0.2743, 0.4933], ["O", 0.852, 0.0535, 0.4744], ["Ti", 0.8982, 0.004, 0.3177], ["O", 0.9724, 0.8041, 0.1162], ["O", 0.1524, 0.4195, 0.4809], ["O", 0.4979, 0.8424, 0.2862], ["O", 0.1482, 0.1586, 0.4173], ["Ti", 0.7979, 0.1104, 0.8951], ["Ti", 0.2063, 0.7628, 0.8593], ["O", 0.2081, 0.9861, 0.2005], ["O", 0.9595, 0.4304, 0.6533], ["O", 0.4038, 0.3833, 0.8255], ["O", 0.9079, 0.6088, 0.4683], ["O", 0.9682, 0.8208, 0.5613], ["Ti", 0.2007, 0.0104, 0.3783], ["O", 0.2539, 0.2151, 0.6545], ["O", 0.0427, 0.9233, 0.3319], ["O", 0.6477, 0.1777, 0.9521], ["Ti", 0.3552, 0.6203, 0.0784], ["Ti", 0.6612, 0.5679, 0.1006], ["O", 0.6253, 0.0302, 0.3594], ["O", 0.5131, 0.6139, 0.0447], ["O", 0.3101, 0.7657, 0.1456], ["O", 0.965, 0.3539, 0.1026], ["O", 0.29, 0.6468, 0.9261], ["O", 0.2972, 0.822, 0.7324], ["O", 0.726, 0.5117, 0.627], ["Ti", 0.5911, 0.616, 0.5934], ["O", 0.5264, 0.2092, 0.5482], ["Ti", 0.5032, 0.069, 0.4547], ["Hf", 0.846, 0.4286, 0.4842], ["O", 0.6989, 0.4314, 0.0012], ["Ti", 0.8755, 0.1479, 0.5965], ["O", 0.6259, 0.3598, 0.7655], ["Ti", 0.0417, 0.517, 0.7875], ["O", 0.4708, 0.3554, 0.0568], ["O", 0.2645, 0.4895, 0.1209], ["O", 0.2215, 0.294, 0.9803], ["Ti", 0.1322, 0.3916, 0.0722], ["O", 0.6934, 0.7556, 0.1412], ["O", 0.0556, 0.4944, 0.9516], ["Ti", 0.5243, 0.4622, 0.3567], ["O", 0.775, 0.2887, 0.6112], ["O", 0.7117, 0.9655, 0.917], ["O", 0.5739, 0.7141, 0.7343], ["O", 0.9501, 0.1586, 0.2717], ["O", 0.668, 0.6746, 0.4681], ["O", 0.5726, 0.9884, 0.1148], ["O", 0.1041, 0.6458, 0.2765], ["Ti", 0.3564, 0.2955, 0.1638], ["O", 0.8404, 0.5904, 0.0761], ["O", 0.2598, 0.8245, 0.3654], ["Ti", 0.7938, 0.3977, 0.7564], ["O", 0.7522, 0.8361, 0.6394], ["O", 0.639, 0.5058, 0.2431], ["O", 0.185, 0.9548, 0.5519], ["Ti", 0.6024, 0.3427, 0.5884], ["O", 0.445, 0.7206, 0.5425], ["O", 0.4692, 0.9566, 0.5693], ["Ti", 0.6626, 0.9133, 0.2331], ["O", 0.4383, 0.3383, 0.3059]]}, "structure_after_r2scan": {"lattice_angstrom": [[11.433, 0.144, -0.024], [0.144, 10.669, -0.083], [-0.024, -0.083, 10.744]], "sites_fractional": [["Hf", 0.1346, 0.8014, 0.2001], ["O", 0.1315, 0.6538, 0.7337], ["Ti", 0.8108, 0.7467, 0.472], ["O", 0.1563, 0.0764, 0.8857], ["Ti", 0.1066, 0.2899, 0.5798], ["O", 0.9597, 0.4079, 0.3331], ["O", 0.4108, 0.1545, 0.8863], ["Ti", 0.8204, 0.8538, 0.0459], ["O", 0.5267, 0.489, 0.5383], ["O", 0.7895, 0.999, 0.1724], ["O", 0.8289, 0.2683, 0.8563], ["Ti", 0.0864, 0.7806, 0.6064], ["O", 0.7798, 0.0337, 0.7253], ["O", 0.1731, 0.3144, 0.2171], ["O", 0.8116, 0.7783, 0.8794], ["Ti", 0.9227, 0.5358, 0.999], ["Ti", 0.4163, 0.7483, 0.3864], ["Ti", 0.7, 0.8487, 0.7812], ["Hf", 0.3839, 0.9666, 0.1769], ["Ti", 0.0599, 0.9575, 0.9429], ["O", 0.3634, 0.1567, 0.147], ["O", 0.1451, 0.3581, 0.7463], ["O", 0.3573, 0.0563, 0.372], ["O", 0.0115, 0.1286, 0.6767], ["O", 0.5481, 0.9454, 0.79], ["O", 0.9083, 0.0189, 0.949], ["O", 0.9081, 0.5083, 0.8222], ["O", 0.7978, 0.8481, 0.3445], ["O", 0.1259, 0.6598, 0.494], ["Ti", 0.5036, 0.3001, 0.8941], ["O", 0.0699, 0.8854, 0.7858], ["Ti", 0.5285, 0.0239, 0.9506], ["Ti", 0.1411, 0.0375, 0.7093], ["Ti", 0.0611, 0.5466, 0.3887], ["O", 0.6868, 0.3749, 0.4265], ["O", 0.4051, 0.9346, 0.9957], ["O", 0.4453, 0.6023, 0.3031], ["Ti", 0.4518, 0.838, 0.696], ["Ti", 0.0582, 0.2624, 0.322], ["O", 0.1545, 0.8188, 0.0012], ["Ti", 0.2744, 0.2484, 0.8285], ["O", 0.9573, 0.257, 0.4963], ["O", 0.8627, 0.045, 0.4542], ["Ti", 0.9152, 0.9864, 0.2931], ["O", 0.9781, 0.8768, 0.1206], ["O", 0.1507, 0.3918, 0.4573], ["O", 0.5, 0.8564, 0.2935], ["O", 0.1438, 0.1523, 0.4388], ["Ti", 0.7785, 0.1065, 0.8815], ["Ti", 0.2189, 0.7314, 0.8655], ["O", 0.2062, 0.9808, 0.214], ["O", 0.9931, 0.4526, 0.613], ["O", 0.3764, 0.3643, 0.7996], ["O", 0.9018, 0.5993, 0.4379], ["O", 0.9396, 0.8006, 0.5756], ["Ti", 0.2017, 0.9946, 0.3939], ["O", 0.238, 0.1669, 0.6685], ["O", 0.0517, 0.8984, 0.3469], ["O", 0.6259, 0.1757, 0.9244], ["Ti", 0.3842, 0.6221, 0.0953], ["Ti", 0.6844, 0.6146, 0.0959], ["O", 0.6182, 0.04, 0.389], ["O", 0.5346, 0.6315, 0.0452], ["O", 0.3173, 0.7657, 0.1561], ["O", 0.9776, 0.4085, 0.0868], ["O", 0.3224, 0.6317, 0.9331], ["O", 0.3069, 0.8291, 0.7627], ["O", 0.7379, 0.5093, 0.6449], ["Ti", 0.6152, 0.6336, 0.5998], ["O", 0.5162, 0.2207, 0.5655], ["Ti", 0.4866, 0.0778, 0.4729], ["Hf", 0.8499, 0.418, 0.491], ["O", 0.7457, 0.4945, 0.9692], ["Ti", 0.8643, 0.1284, 0.594], ["O", 0.607, 0.3754, 0.7739], ["Ti", 0.0588, 0.5027, 0.7608], ["O", 0.4713, 0.3624, 0.0449], ["O", 0.2898, 0.4895, 0.135], ["O", 0.2082, 0.3124, 0.9763], ["Ti", 0.1424, 0.4242, 0.0763], ["O", 0.6867, 0.795, 0.1301], ["O", 0.0866, 0.5529, 0.9509], ["Ti", 0.5639, 0.4758, 0.3508], ["O", 0.7707, 0.2746, 0.6147], ["O", 0.6968, 0.9565, 0.9448], ["O", 0.5784, 0.7193, 0.7587], ["O", 0.9768, 0.1363, 0.2517], ["O", 0.6714, 0.6467, 0.4418], ["O", 0.5594, 0.0241, 0.1348], ["O", 0.0976, 0.6195, 0.2433], ["Ti", 0.3677, 0.317, 0.1717], ["O", 0.8596, 0.6674, 0.0875], ["O", 0.2715, 0.8178, 0.3794], ["Ti", 0.7639, 0.4173, 0.814], ["O", 0.7189, 0.7945, 0.6134], ["O", 0.6666, 0.5179, 0.2245], ["O", 0.1632, 0.9321, 0.5669], ["Ti", 0.6115, 0.3468, 0.592], ["O", 0.464, 0.7238, 0.5539], ["O", 0.4458, 0.9611, 0.5807], ["Ti", 0.6525, 0.941, 0.2476], ["O", 0.4685, 0.3507, 0.3013]]}, "run_times": ["r²SCAN and HSE06 on the channel in our DFT code, 2 runs (3 to 12 atoms): 8 to 30 s each on 16 vCPUs (AMD EPYC, Intel Xeon).", "melt and quench of the film with PET-MAD, 16 runs (126 atoms): 794 to 2,657 s each on 4 vCPUs (AMD EPYC, Intel Xeon).", "relaxation of the sheet on the film with PET-MAD and D3, 16 runs (162 atoms): 258 to 628 s each on 4 vCPUs (AMD EPYC, Intel Xeon).", "r²SCAN+rVV10 relaxation of the stack in our DFT code, 16 runs (162 atoms): 73 to 143 s each on 16 vCPUs (AMD EPYC, Intel Xeon).", "melt, quench and vibrations of the glass with PET-MAD, on its energy's gradient, 6 runs (102 atoms): 3,449 to 3,551 s each on 4 vCPUs (AMD EPYC).", "r²SCAN relaxation of the glass in our DFT code, 6 runs (102 atoms): 128 to 396 s each on 16 vCPUs (AMD EPYC, Intel Xeon).", "levels of the glass in our DFT code, once with HSE06 and twice with dielectric-dependent PBE0, 6 runs (102 atoms): 291 to 776 s each on 16 vCPUs (AMD EPYC, Intel Xeon)."]}